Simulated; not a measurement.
{"formula": "SrYAuS3", "space_group": "Cmcm", "property": "Mössbauer parameters", "of": {"nucleus": "197Au"}, "method": {"name": "r²SCAN", "program": "dft", "known_error": "Those of linear gold(I) were 11 to 38% too small, and those of square-planar gold(III) up to 1.9 mm/s off, most of all where the measured one is near zero."}, "notes": ["Spin–orbit coupling is left out, which can move the gradients at and beside Au. In our tests it moved some heavy elements' by next to nothing, and Bi's in Bi₂Se₃ by over half.", "Where the asymmetry is near 1, the signs and Vzz's axis say little.", "The remaining notes are on the crystal's structure and ground state.", "The gap in r²SCAN is typically 20 to 30% too narrow, by our tests."], "structure": {"cell": {"a": 4.013, "b": 13.273, "c": 10.311}, "sites": [["Sr", "4c", 0, 0.2484, 0.25], ["Y", "4a", 0, 0, 0], ["Au", "4c", 0, 0.5347, 0.25], ["S", "4c", 0, 0.9135, 0.25], ["S", "8f", 0, 0.3597, 0.5542]], "relaxed_in": "r²SCAN", "starting_structure": "a calculated one from the Open Quantum Materials Database"}, "values": {"sites": {"Au": {"isomer_shift_mm_per_s": null, "quadrupole_splitting_mm_per_s": 1.63, "Vzz_1e21_V_per_m2": 13.4, "asymmetry": 0.98}}}, "ground_state": {"method": "r²SCAN", "program": "dft", "energy_above_hull_meV_per_atom": 90, "magnetic_order": "none"}, "notes_on_the_results": {"notes": ["The parameters are for atoms at rest. Velocities are for the γ ray of 77.3 keV. The splitting has the sign of eQVzz, for the ground level's tabulated quadrupole moment Q of +547 mb (Stone, IAEA, INDC(NDS)-0833, 2021).", "At Au the isomer shift comes out as −1.05 mm/s.", "At Au the asymmetry is so near 1 that the quadrupole splitting and Vzz have no sign.", "By Löwdin's projections in the DFT code, Au's d orbitals hold 9.69 electrons, and dxy + dx²−y² − (dxz + dyz)/2 − dz² is −0.02, with z along the axis of Vzz. These counts move charge from anions to cations, so they compare only between sites with like neighbours, and to about 0.03 electron. A positive imbalance makes Vzz more positive, but uneven p orbitals, which aren't counted, often outweigh it.", "The isomer shift is against a source in Pt, from the density at the nucleus by a straight line that is fitted to the measured shifts of 12 sites. It misses those by nearly a fifth of their range, so the shift isn't given as a value."]}, "run_times": {"this_property": ["r²SCAN single point with electric field gradients (12 atoms, 162 k-points): 20 s on 4 vCPUs (Intel Xeon).", "r²SCAN single point (12 atoms, 162 k-points): 20 s on 4 vCPUs (AMD EPYC).", "Together these used 2.7 vCPU-minutes."]}}